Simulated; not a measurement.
{"formula": "Sr4N2BrCl", "space_group": "P2/m", "property": "refractive index and optical absorption", "method": {"name": "r²SCAN by independent particles, moved to HSE06's gap, without excitons, local fields, phonons or spin–orbit coupling", "program": "dft", "known_error": "In our tests on 54 crystals with direct gaps over 1.2 eV, it missed the refractive index measured below the gap by 3% on average, while Abbe numbers were about a quarter too high, and absorption near the edge was often only half the measured."}, "notes": ["The onsets share the error of HSE06's gap. In our tests on 150 semiconductors to which it gave 1 to 4 eV, HSE06 missed the measured gap by 0.3 eV on average, and was up to about 1 eV too narrow in ionic ones.", "Coordinates of k are in the reciprocal axes of the conventional cell.", "The remaining notes are on the crystal's structure and ground state.", "The gap in r²SCAN is typically 20 to 30% too narrow, by our tests."], "values": {"refractive_index_at_long_wavelengths": 2.07, "electronic_permittivity": 4.3, "refractive_index_at_589_nm": 2.18, "refractive_index_at_589_nm_by_polarisation": {"along a": 2.18, "along b": 2.18, "perpendicular to the ab plane": 2.19}, "birefringence_at_long_wavelengths": 0.015, "birefringence_at_589_nm": 0.014, "abbe_number": 11, "onset_of_direct_absorption_at_1_per_μm_eV": 2.94, "onset_above_band_gap_eV": 0.04, "onset_of_direct_absorption_at_10_per_μm_eV": 3.65, "direct_absorption_at_589_nm_per_μm": 0, "efficiency_of_an_ideal_solar_cell_0.5_μm_thick_by_direct_absorption_percent": 5.3}, "structure": {"cell": {"a": 6.772, "b": 3.912, "c": 7.537, "beta": 107.48}, "sites": [["Sr", "2m", 0.2733, 0, 0.8153], ["Sr", "2n", 0.231, 0.5, 0.187], ["N", "1a", 0, 0, 0], ["N", "1e", 0.5, 0.5, 0], ["Br", "1f", 0, 0.5, 0.5], ["Cl", "1g", 0.5, 0, 0.5]], "relaxed_in": "r²SCAN", "starting_structure": "a calculated one from the Materials Project"}, "ground_state": {"method": "r²SCAN", "program": "dft", "energy_above_hull_meV_per_atom": 4, "magnetic_order": "none"}, "notes_on_the_results": {"notes": ["Every transition is moved up by 0.67 eV, which makes the least direct gap 2.90 eV, as in HSE06. That is also its band gap.", "The transition across r²SCAN's least direct gap, at the zone-boundary point k = (0.5, 0.5, −0.5), is weak: its Kane energy 2|p|²/m is 0.42 eV, as a mean over polarisations. That is summed over the 3 transitions within about 0.03 eV of the lowest. The first transition at that point whose mean Kane energy is 1 eV or more lies 0.79 eV higher.", "The polarisations' onsets lie close together: their spread, from where one reaches 1 per μm to where all do, is 0.01 eV.", "Up to 10 eV, the mean ε₂, smoothed by 0.1 eV, has peaks of 4.5 at 4.9 eV, 3.4 at 6.3 eV, 4.4 at 8.6 eV and 5.2 at 9.6 eV.", "Sunlight (AM1.5G) offers 2.5 mA/cm² above the band gap of 2.90 eV, of which a film 500 nm thick on a mirror, with no reflection at its front, absorbs 2.2. With only the radiative loss of a perfect absorber with that gap, a film's efficiency would be 5.3%."]}, "run_times": {"this_property": ["HSE06 single point with band energies (8 atoms, 50 k-points, bands at 6 k-points): 11 s on 16 vCPUs (Intel Xeon).", "r²SCAN single point with independent-particle optics (8 atoms, 96 k-points, 48-point k-mesh for the optics, 88 bands, k·p interpolation between the k-points): 64 s on 4 vCPUs (Intel Xeon).", "r²SCAN single point with independent-particle optics (8 atoms, 96 k-points, 1 k-point for the optics, 35 empty bands): 12 s on 4 vCPUs (Intel Xeon).", "Together these used 8.0 vCPU-minutes."]}}